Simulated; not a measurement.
{"formula": "CaMgPt", "space_group": "Pnma", "property": "Bader charges", "method": {"name": "r²SCAN, with Bader's analysis of the density", "program": "our DFT code", "known_error": "In our tests on over 100 crystals, our DFT code's and VASP's mean charges of an element differed by 0.01 e in the median, and by about 0.3 e at most, in perchlorates, where our DFT code's match a calculation with all the electrons."}, "notes": ["A Bader charge is not an oxidation state: in a salt it's usually smaller, and in an alloy it also counts how the atoms share the space.", "Our own script averages the atoms' charges, and gives any maximum of the density on a bond between two like atoms of a non-metal or metalloid to those atoms.", "Electrons between the atoms, as in an electride, count as an atom's unless the density has a maximum there.", "The values leave out spin–orbit coupling."], "structure": {"cell": {"a": 7.278, "b": 4.26, "c": 8.371}, "sites": [["Ca", "4c", 0.0303, 0.25, 0.175], ["Mg", "4c", 0.1393, 0.25, 0.5629], ["Pt", "4c", 0.2709, 0.25, 0.8761]], "relaxed_in": "r²SCAN", "starting_structure": "a calculated one from the Materials Cloud three-dimensional crystals database, as copied in the data set Massive Atomic Diversity"}, "values": {"mean_charges_e": {"Ca": 1.35, "Mg": 1.44, "Pt": -2.79}, "mean_basin_volumes_Å3": {"Ca": 14.2, "Mg": 7.5, "Pt": 43.1}}, "ground_state": {"method": "r²SCAN", "program": "our DFT code", "energy_above_hull_meV_per_atom": 0, "magnetic_order": "none"}, "run_times": {"this_property": ["Our DFT code, r²SCAN single point with Bader charges (12 atoms, 360 k-points): 8 s on 16 vCPUs (AMD EPYC)."]}}